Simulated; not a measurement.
{"formula": "BaLa2Ag2In2", "space_group": "R-3m", "property": "relaxed structure and formation energy", "method": {"name": "r²SCAN", "program": "dft", "known_error": "On alloys and other crystals with few anions or none in our tests, it missed measured formation enthalpies by 0.05 eV per atom and volumes by 1.5% on average. Its competing phases and elements may have used any of our builds. Put on one zero, their energies agreed within 0.13 meV per atom in nine of ten, but about one magnetic run in fifty ended in another state."}, "notes": ["A learned potential took the relaxation's first steps, and DFT finished it. No distortion of lower symmetry was looked for, except any that an order of spins or orbitals brings, so the crystal may be unstable against one.", "The hull is built from a list of measured and predicted phases of these elements, in the same method. Most of those were relaxed by a learned potential and then loosely by DFT, which in a few left the potential's cell as it was.", "In our tests the cohesive energies of 22 transition metals missed by 0.4 eV per atom on average, and a compound carries its elements' errors in proportion.", "The states at the Fermi level are averaged over about 0.1 eV.", "Our list of phases has no other structure of this formula, so none was compared."], "values": {"formation_energy_eV_per_atom": -0.415, "energy_above_hull_meV_per_atom": 87, "cohesive_energy_eV_per_atom": 3.33, "band_gap_eV": 0.0, "states_at_fermi_level_per_eV_per_atom": 0.68, "unenhanced_sommerfeld_coefficient_mJ_per_K2_per_mol_of_atoms": 1.59, "density_g_per_cm3": 6.52, "volume_Å3_per_atom": 31.3, "magnetic_order": "none", "dimensions_of_bonding": 3, "is_polar": false, "nearest_neighbours_Å": {"Ag–In": 2.9, "La–In": 3.23, "Ba–Ag": 3.77}, "neighbours": {"Ba": "6 Ag at 3.77 Å, 6 In at 3.81 Å and 2 La at 3.89 Å", "La": "4 In (3 at 3.23 and 1 at 3.68 Å), 3 Ag at 3.25 Å, 3 La at 3.68 Å and 1 Ba at 3.89 Å", "Ag": "3 In at 2.90 Å, 3 La at 3.25 Å and 3 Ba at 3.77 Å", "In": "3 Ag at 2.90 Å, 4 La (3 at 3.23 and 1 at 3.68 Å) and 3 Ba at 3.81 Å"}, "lowest_mixture_of_other_formulas": [{"formula": "LaIn", "space_group": "I4/mmm", "share_of_atoms": 0.571, "formation_energy_eV_per_atom": -0.66, "structure_is_from": "our own calculations"}, {"formula": "BaAg2", "space_group": "P6/mmm", "share_of_atoms": 0.429, "formation_energy_eV_per_atom": -0.291, "structure_is_from": "the Materials Project"}], "energy_above_that_mixture_meV_per_atom": 87}, "structure": {"cell": {"a": 5.017, "c": 30.148}, "sites": [["Ba", "3a", 0, 0, 0], ["La", "6c", 0, 0, 0.1291], ["Ag", "6c", 0, 0, 0.4134], ["In", "6c", 0, 0, 0.2514]], "relaxed_in": "r²SCAN", "before_relaxation": {"source": "a calculated one from the Alexandria database", "space_group": "R-3m", "cell": {"a": 5.044, "c": 30.012}, "sites": [["Ba", "3a", 0, 0, 0], ["La", "6c", 0, 0, 0.1298], ["Ag", "6c", 0, 0, 0.414], ["In", "6c", 0, 0, 0.2518]]}}, "notes_on_the_results": {"notes": ["The formation energy is relative to bcc Ba, double hcp La, fcc Ag and tetragonal In.", "The BaAg₂ in the mixture lies 7 meV per atom below a measured form, which is in space group Imma (COD 2009180).", "No lower state came from starting with parallel or opposed spins."]}, "run_times": {"relaxation_and_ground_state": ["The learned potential PET-MAD, first guess at the structure, which DFT may not use (7 atoms): 9 s on 4 vCPUs (AMD EPYC).", "r²SCAN single point, 8 runs (7 atoms): from 10 s (196 k-points, light settings) to 36 s (196 k-points, spin-polarised, light settings) on 4 vCPUs (Intel Xeon), summing to 2.8 min.", "r²SCAN single point, 4 runs (14 atoms, spin-polarised, light settings): from 11 s (98 k-points) to 23 s (100 k-points) on 16 vCPUs (Intel Xeon), summing to 71 s.", "r²SCAN relaxation (7 atoms, 242 k-points, 5 steps): 15 s on 16 vCPUs (Intel Xeon).", "r²SCAN single point with band energies (7 atoms, 256 k-points, bands at 150 k-points): 8 s on 16 vCPUs (AMD EPYC).", "Together these used 37 vCPU-minutes."]}}